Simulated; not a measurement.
{"formula": "NH4Fe(HAsO4)2", "space_group": "P-1", "property": "electric field gradients and quadrupole couplings", "method": {"name": "r²SCAN+U (U = 2.5 eV on Fe)", "program": "dft", "known_error": "In our tests on 74 crystals, none a known magnet or with a U, 83 quadrupole couplings lay typically 10% from the measured ones, but small ones can be far off, and in four salts with nearly degenerate d orbitals Fe's Mössbauer splittings were mostly 1.6 to 3 times too large."}, "notes": ["The gradients are for atoms at rest. Vzz is the tensor's principal value of largest size. A coupling is the size of eQVzz/h, for the isotope's tabulated quadrupole moment Q (Stone, IAEA, INDC(NDS)-0833, 2021). A site's number counts its element's sites in the structure's order.", "The gradients are those of the magnetic state, whose order, uneven filling of the orbitals or slight distortion can give a site a gradient or an asymmetry that the structure's symmetry forbids. Where it makes a site's atoms differ, the largest is given. An NQR line leaves out the hyperfine field of that order, which would split it.", "Our tests had no ²H, and no ¹⁴N in a molecule. Where water or a CH₃, NH₃ or NH₄ group turns, a measured coupling is an average, and can be far smaller.", "The remaining notes are on the crystal's structure and ground state.", "In our tests on oxides, the gap in r²SCAN with a U missed measured ones by 0.5 eV on average, and was about as often too wide as too narrow.", "r²SCAN+U can choose the wrong magnetic order, or give one to a crystal that really has none."], "caution": "Some of these results are doubtful; see the notes after them.", "values": {"sites": {"N1": {"Vzz_1e21_V_per_m2": -12.8, "asymmetry": 0.26, "isotope": "14N", "quadrupole_coupling_size_MHz": 6.32, "highest_NQR_line_MHz": 5.15}, "N2": {"Vzz_1e21_V_per_m2": -0.52, "asymmetry": 0.67, "isotope": "14N", "quadrupole_coupling_size_MHz": 0.259, "highest_NQR_line_MHz": 0.238}, "H1": {"Vzz_1e21_V_per_m2": 2.63, "asymmetry": 0.03, "isotope": "2H", "quadrupole_coupling_size_MHz": 0.182, "highest_NQR_line_MHz": 0.137}, "H2": {"Vzz_1e21_V_per_m2": 3.61, "asymmetry": 0.18, "isotope": "2H", "quadrupole_coupling_size_MHz": 0.25, "highest_NQR_line_MHz": 0.198}, "H3": {"Vzz_1e21_V_per_m2": 0.98, "asymmetry": 0.56, "isotope": "2H", "quadrupole_coupling_size_MHz": 0.068, "highest_NQR_line_MHz": 0.06}, "H4": {"Vzz_1e21_V_per_m2": 3.08, "asymmetry": 0.02, "isotope": "2H", "quadrupole_coupling_size_MHz": 0.213, "highest_NQR_line_MHz": 0.161}, "H5": {"Vzz_1e21_V_per_m2": 2.85, "asymmetry": 0.17, "isotope": "2H", "quadrupole_coupling_size_MHz": 0.197, "highest_NQR_line_MHz": 0.156}, "H6": {"Vzz_1e21_V_per_m2": 2.76, "asymmetry": 0.02, "isotope": "2H", "quadrupole_coupling_size_MHz": 0.191, "highest_NQR_line_MHz": 0.144}, "H7": {"Vzz_1e21_V_per_m2": 3.14, "asymmetry": 0.01, "isotope": "2H", "quadrupole_coupling_size_MHz": 0.217, "highest_NQR_line_MHz": 0.163}, "H8": {"Vzz_1e21_V_per_m2": 2.68, "asymmetry": 0.12, "isotope": "2H", "quadrupole_coupling_size_MHz": 0.185, "highest_NQR_line_MHz": 0.145}, "H9": {"Vzz_1e21_V_per_m2": 2.82, "asymmetry": 0.18, "isotope": "2H", "quadrupole_coupling_size_MHz": 0.195, "highest_NQR_line_MHz": 0.155}, "Fe1": {"Vzz_1e21_V_per_m2": 2.42, "asymmetry": 0.89}, "Fe2": {"Vzz_1e21_V_per_m2": -2.64, "asymmetry": 0.64}, "As1": {"Vzz_1e21_V_per_m2": 4.12, "asymmetry": 0.14, "Vzz_axis": "at 89° to its shortest bond (to O)", "isotope": "75As", "quadrupole_coupling_size_MHz": 31.0, "highest_NQR_line_MHz": 15.5}, "As2": {"Vzz_1e21_V_per_m2": 6.36, "asymmetry": 0.15, "Vzz_axis": "towards a neighbouring O", "isotope": "75As", "quadrupole_coupling_size_MHz": 47.9, "highest_NQR_line_MHz": 24.0}, "As3": {"Vzz_1e21_V_per_m2": 6.44, "asymmetry": 0.2, "Vzz_axis": "at 76° to its shortest bond (to O)", "isotope": "75As", "quadrupole_coupling_size_MHz": 48.5, "highest_NQR_line_MHz": 24.4}, "O1": {"Vzz_1e21_V_per_m2": 13.7, "asymmetry": 0.14, "isotope": "17O", "quadrupole_coupling_size_MHz": 8.48, "highest_NQR_line_MHz": 2.53}, "O2": {"Vzz_1e21_V_per_m2": 12.6, "asymmetry": 0.72, "isotope": "17O", "quadrupole_coupling_size_MHz": 7.8, "highest_NQR_line_MHz": 2.16}, "O3": {"Vzz_1e21_V_per_m2": 12.9, "asymmetry": 0.91, "isotope": "17O", "quadrupole_coupling_size_MHz": 7.98, "highest_NQR_line_MHz": 2.14}, "O4": {"Vzz_1e21_V_per_m2": -13.7, "asymmetry": 0.79, "isotope": "17O", "quadrupole_coupling_size_MHz": 8.48, "highest_NQR_line_MHz": 2.32}, "O5": {"Vzz_1e21_V_per_m2": 12.6, "asymmetry": 0.36, "isotope": "17O", "quadrupole_coupling_size_MHz": 7.82, "highest_NQR_line_MHz": 2.29}, "O6": {"Vzz_1e21_V_per_m2": 14.5, "asymmetry": 0.06, "isotope": "17O", "quadrupole_coupling_size_MHz": 8.97, "highest_NQR_line_MHz": 2.69}, "O7": {"Vzz_1e21_V_per_m2": 14.2, "asymmetry": 0.05, "isotope": "17O", "quadrupole_coupling_size_MHz": 8.81, "highest_NQR_line_MHz": 2.64}, "O8": {"Vzz_1e21_V_per_m2": 13.1, "asymmetry": 0.46, "isotope": "17O", "quadrupole_coupling_size_MHz": 8.08, "highest_NQR_line_MHz": 2.34}, "O9": {"Vzz_1e21_V_per_m2": -13.0, "asymmetry": 0.91, "isotope": "17O", "quadrupole_coupling_size_MHz": 8.02, "highest_NQR_line_MHz": 2.15}, "O10": {"Vzz_1e21_V_per_m2": 13.0, "asymmetry": 0.38, "isotope": "17O", "quadrupole_coupling_size_MHz": 8.02, "highest_NQR_line_MHz": 2.34}, "O11": {"Vzz_1e21_V_per_m2": 13.6, "asymmetry": 0.3, "isotope": "17O", "quadrupole_coupling_size_MHz": 8.43, "highest_NQR_line_MHz": 2.49}, "O12": {"Vzz_1e21_V_per_m2": 13.2, "asymmetry": 0.39, "isotope": "17O", "quadrupole_coupling_size_MHz": 8.15, "highest_NQR_line_MHz": 2.38}}}, "structure": {"cell": {"a": 7.253, "b": 9.082, "c": 9.759, "alpha": 64.52, "beta": 71.25, "gamma": 70.15}, "sites": [["N", "1a", 0, 0, 0], ["N", "2i", 0.1035, 0.1561, 0.5368], ["H", "2i", 0.0491, 0.7939, 0.4368], ["H", "2i", 0.1345, 0.933, 0.0305], ["H", "2i", 0.0393, 0.1221, -0.0203], ["H", "2i", 0.1498, 0.1902, 0.4189], ["H", "2i", 0.0919, 0.7437, 0.7349], ["H", "2i", 0.1337, 0.0273, 0.591], ["H", "2i", 0.1784, 0.2006, 0.5779], ["H", "2i", 0.2239, 0.5492, 0.3041], ["H", "2i", 0.3999, 0.968, 0.7709], ["Fe", "1h", 0.5, 0.5, 0.5], ["Fe", "2i", 0.2994, 0.2733, 0.0579], ["As", "2i", 0.0445, 0.4347, 0.7853], ["As", "2i", 0.406, 0.6521, 0.7754], ["As", "2i", 0.4199, 0.8738, 0.2348], ["O", "2i", 0.0721, 0.3717, 0.21], ["O", "2i", 0.0886, 0.2771, 0.955], ["O", "2i", 0.1006, 0.6351, 0.2714], ["O", "2i", 0.2052, 0.7994, 0.6974], ["O", "2i", 0.2417, 0.054, 0.2113], ["O", "2i", 0.2585, 0.4477, 0.6554], ["O", "2i", 0.3106, 0.5075, 0.9332], ["O", "2i", 0.3334, 0.7278, 0.3988], ["O", "2i", 0.3742, 0.0922, 0.7391], ["O", "2i", 0.4259, 0.4174, 0.3619], ["O", "2i", 0.4709, 0.8216, 0.0788], ["O", "2i", 0.4952, 0.2325, 0.1849]], "relaxed_in": "r²SCAN+U (U = 2.5 eV on Fe)", "starting_structure": "a measured one from the Crystallography Open Database"}, "ground_state": {"method": "r²SCAN+U", "program": "dft", "energy_above_hull_meV_per_atom": 94, "magnetic_order": "antiferromagnetic"}, "notes_on_the_results": {"notes": ["By Löwdin's projections, As1's p orbital along the axis of Vzz holds 0.66 electrons, and the two across it 0.65 each on average; As2's p orbital along the axis of Vzz holds 0.65 electrons, and the two across it 0.65 each on average; As3's p orbital along the axis of Vzz holds 0.65 electrons, and the two across it 0.66 each on average. These counts move charge from anions to cations, so they compare only between sites with like neighbours, and to about 0.03 electron. In our tests an imbalance of under 0.2 electron followed the gradient poorly.", "Where the asymmetry is near 1, Vzz's sign and axis say little."]}, "run_times": {"this_property": ["r²SCAN+U single point with electric field gradients (108 atoms, 40 k-points, spin-polarised): 8.0 min on 16 vCPUs (AMD EPYC).", "r²SCAN+U single point (108 atoms, 40 k-points, spin-polarised): 9.0 min on 16 vCPUs (AMD EPYC).", "Together these used 4.5 vCPU-hours."]}}